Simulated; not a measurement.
{"series": "Responses to fields and strains: AlN with n Fe on cation sites, in a cell of 48 formula units, stress-free", "what_changes": "the number n", "about": "These values are gathered from the members' own records, and the series may have further members that aren't given here. A pair of members is compared in the methods that have both. The methods disagree on it if two put it in opposite orders, each by more than any stated margin, and it's otherwise too close to tell if one is within that margin. Signs are counted likewise. A percentage is null where the mean size is within the margin. Agreement between methods doesn't show that they're right.", "quantities": [{"quantity": "the wurtzite phase's static permittivity along c", "methods_and_checks": ["DFT, for one domain at 0 K, from structures that the learned potential PET-MAD proposed. Each functional has its own relaxations. Against measurements, the static permittivity of stress-free cells in r²SCAN+rVV10 had errors of −35 to +15% (9 values) in AlN and its alloys."], "members": [{"member": "n = 0 (Al48N48)", "r²SCAN+rVV10": 9.15, "r²SCAN": 9.17, "PBEsol": 9.79, "LDA": 9.53, "HSE06": 9.15}, {"member": "n = 2 (Al46Fe2N48)", "r²SCAN+rVV10": 9.45, "r²SCAN": 9.47, "PBEsol": 10.23, "LDA": 9.98, "HSE06": 9.39}, {"member": "n = 4 (Al44Fe4N48)", "note": "Its own record lists a doubt. In PBEsol and LDA the wurtzite phase's gap is under 0.6 eV, where a functional's error in the gap can weigh heavily on the responses.", "r²SCAN+rVV10": 9.77, "r²SCAN": 9.8, "PBEsol": 10.68, "LDA": 10.45, "HSE06": 9.65}, {"member": "n = 8 (Al40Fe8N48)", "note": "Its own record lists a doubt. In the wurtzite phase the DFT code warned of lower_energy_magnetic_state.", "r²SCAN+rVV10": 10.4, "r²SCAN": 10.43, "HSE06": 10.16}, {"member": "n = 12 (Al36Fe12N48)", "note": "Its own record lists a doubt. In r²SCAN+rVV10 the wurtzite phase's gap is under 0.6 eV, where a functional's error in the gap can weigh heavily on the responses. In the wurtzite phase the DFT code warned of changed_order, lower_energy_magnetic_state and unconfirmed_state.", "r²SCAN+rVV10": 11.13, "r²SCAN": 11.18, "HSE06": 10.75}], "agreement": {"margin": 0.05, "all methods": {"on_each_member's_sign": {"agree": 5, "disagree": 0}, "on_each_pair's_order": {"agree": 10, "disagree": 0}}, "r²SCAN against r²SCAN+rVV10": {"on_each_member's_sign": {"agree": 5, "disagree": 0}, "on_each_pair's_order": {"agree": 10, "disagree": 0}, "mean_difference": 0.03, "mean_absolute_difference_as_percent_of_the_mean_size": 0.3, "mean_absolute_difference_in_changes_between_members_as_percent_of_their_mean_size": 1.4}, "HSE06 against r²SCAN+rVV10": {"on_each_member's_sign": {"agree": 5, "disagree": 0}, "on_each_pair's_order": {"agree": 10, "disagree": 0}, "mean_difference": -0.16, "mean_absolute_difference_as_percent_of_the_mean_size": 1.6, "mean_absolute_difference_in_changes_between_members_as_percent_of_their_mean_size": 19.1}, "PBEsol against r²SCAN+rVV10": {"on_each_member's_sign": {"agree": 3, "disagree": 0}, "on_each_pair's_order": {"agree": 3, "disagree": 0}, "mean_difference": 0.777, "mean_absolute_difference_as_percent_of_the_mean_size": 8.2, "mean_absolute_difference_in_changes_between_members_as_percent_of_their_mean_size": 43.5}, "LDA against r²SCAN+rVV10": {"on_each_member's_sign": {"agree": 3, "disagree": 0}, "on_each_pair's_order": {"agree": 3, "disagree": 0}, "mean_difference": 0.53, "mean_absolute_difference_as_percent_of_the_mean_size": 5.6, "mean_absolute_difference_in_changes_between_members_as_percent_of_their_mean_size": 48.4}}}, {"quantity": "the wurtzite phase's e33, in C/m²", "methods_and_checks": ["DFT, for one domain at 0 K, from structures that the learned potential PET-MAD proposed. Each functional has its own relaxations. Against measurements, the constants e of stress-free cells in r²SCAN+rVV10 had errors of −13 to +24% (14 values) in AlN and its alloys."], "members": [{"member": "n = 0 (Al48N48)", "r²SCAN+rVV10": 1.51, "r²SCAN": 1.46, "PBEsol": 1.59, "LDA": 1.64, "HSE06": 1.53}, {"member": "n = 2 (Al46Fe2N48)", "r²SCAN+rVV10": 1.47, "r²SCAN": 1.43, "PBEsol": 1.55, "LDA": 1.61, "HSE06": 1.5}, {"member": "n = 4 (Al44Fe4N48)", "note": "Its own record lists a doubt. In PBEsol and LDA the wurtzite phase's gap is under 0.6 eV, where a functional's error in the gap can weigh heavily on the responses.", "r²SCAN+rVV10": 1.44, "r²SCAN": 1.4, "PBEsol": 1.52, "LDA": 1.58, "HSE06": 1.47}, {"member": "n = 8 (Al40Fe8N48)", "note": "Its own record lists a doubt. In the wurtzite phase the DFT code warned of lower_energy_magnetic_state.", "r²SCAN+rVV10": 1.39, "r²SCAN": 1.34, "HSE06": 1.42}, {"member": "n = 12 (Al36Fe12N48)", "note": "Its own record lists a doubt. In r²SCAN+rVV10 the wurtzite phase's gap is under 0.6 eV, where a functional's error in the gap can weigh heavily on the responses. In the wurtzite phase the DFT code warned of changed_order, lower_energy_magnetic_state and unconfirmed_state.", "r²SCAN+rVV10": 1.37, "r²SCAN": 1.32, "HSE06": 1.39}], "agreement": {"margin": 0.015, "all methods": {"on_each_member's_sign": {"agree": 5, "disagree": 0}, "on_each_pair's_order": {"agree": 10, "disagree": 0}}, "r²SCAN against r²SCAN+rVV10": {"on_each_member's_sign": {"agree": 5, "disagree": 0}, "on_each_pair's_order": {"agree": 10, "disagree": 0}, "mean_difference": -0.046, "mean_absolute_difference_as_percent_of_the_mean_size": 3.2, "mean_absolute_difference_in_changes_between_members_as_percent_of_their_mean_size": 8.3}, "HSE06 against r²SCAN+rVV10": {"on_each_member's_sign": {"agree": 5, "disagree": 0}, "on_each_pair's_order": {"agree": 10, "disagree": 0}, "mean_difference": 0.026, "mean_absolute_difference_as_percent_of_the_mean_size": 1.8, "mean_absolute_difference_in_changes_between_members_as_percent_of_their_mean_size": 8.3}, "PBEsol against r²SCAN+rVV10": {"on_each_member's_sign": {"agree": 3, "disagree": 0}, "on_each_pair's_order": {"agree": 3, "disagree": 0}, "mean_difference": 0.08, "mean_absolute_difference_as_percent_of_the_mean_size": 5.4, "mean_absolute_difference_in_changes_between_members_as_percent_of_their_mean_size": 0.0}, "LDA against r²SCAN+rVV10": {"on_each_member's_sign": {"agree": 3, "disagree": 0}, "on_each_pair's_order": {"agree": 3, "disagree": 0}, "mean_difference": 0.137, "mean_absolute_difference_as_percent_of_the_mean_size": 9.3, "mean_absolute_difference_in_changes_between_members_as_percent_of_their_mean_size": 14.3}}}, {"quantity": "the wurtzite phase's d33 with its plane clamped, in pm/V", "methods_and_checks": ["DFT, for one domain at 0 K, from structures that the learned potential PET-MAD proposed. Each functional has its own relaxations. Against measurements, the constants d of stress-free cells in r²SCAN+rVV10 had errors of −22 to +28% (9 values) in AlN and its alloys."], "members": [{"member": "n = 0 (Al48N48)", "r²SCAN+rVV10": 3.92, "r²SCAN": 3.81, "PBEsol": 4.48, "LDA": 4.43, "HSE06": 4.02}, {"member": "n = 2 (Al46Fe2N48)", "r²SCAN+rVV10": 3.9, "r²SCAN": 3.79, "PBEsol": 4.45, "LDA": 4.41, "HSE06": 4.0}, {"member": "n = 4 (Al44Fe4N48)", "note": "Its own record lists a doubt. In PBEsol and LDA the wurtzite phase's gap is under 0.6 eV, where a functional's error in the gap can weigh heavily on the responses.", "r²SCAN+rVV10": 3.9, "r²SCAN": 3.79, "PBEsol": 4.44, "LDA": 4.41, "HSE06": 4.01}, {"member": "n = 8 (Al40Fe8N48)", "note": "Its own record lists a doubt. In the wurtzite phase the DFT code warned of lower_energy_magnetic_state.", "r²SCAN+rVV10": 3.9, "r²SCAN": 3.77, "HSE06": 4.0}, {"member": "n = 12 (Al36Fe12N48)", "note": "Its own record lists a doubt. In r²SCAN+rVV10 the wurtzite phase's gap is under 0.6 eV, where a functional's error in the gap can weigh heavily on the responses. In the wurtzite phase the DFT code warned of changed_order, lower_energy_magnetic_state and unconfirmed_state.", "r²SCAN+rVV10": 4.03, "r²SCAN": 3.89, "HSE06": 4.11}], "agreement": {"margin": 0.05, "all methods": {"on_each_member's_sign": {"agree": 5, "disagree": 0}, "on_each_pair's_order": {"agree": 4, "disagree": 0, "too_close_to_tell": 6}}, "r²SCAN against r²SCAN+rVV10": {"on_each_member's_sign": {"agree": 5, "disagree": 0}, "on_each_pair's_order": {"agree": 4, "disagree": 0, "too_close_to_tell": 6}, "mean_difference": -0.12, "mean_absolute_difference_as_percent_of_the_mean_size": 3.1, "mean_absolute_difference_in_changes_between_members_as_percent_of_their_mean_size": 28.6}, "HSE06 against r²SCAN+rVV10": {"on_each_member's_sign": {"agree": 5, "disagree": 0}, "on_each_pair's_order": {"agree": 4, "disagree": 0, "too_close_to_tell": 6}, "mean_difference": 0.098, "mean_absolute_difference_as_percent_of_the_mean_size": 2.5, "mean_absolute_difference_in_changes_between_members_as_percent_of_their_mean_size": 21.4}, "PBEsol against r²SCAN+rVV10": {"on_each_member's_sign": {"agree": 3, "disagree": 0}, "on_each_pair's_order": {"agree": 0, "disagree": 0, "too_close_to_tell": 3}, "mean_difference": 0.55, "mean_absolute_difference_as_percent_of_the_mean_size": 14.1, "mean_absolute_difference_in_changes_between_members_as_percent_of_their_mean_size": null}, "LDA against r²SCAN+rVV10": {"on_each_member's_sign": {"agree": 3, "disagree": 0}, "on_each_pair's_order": {"agree": 0, "disagree": 0, "too_close_to_tell": 3}, "mean_difference": 0.51, "mean_absolute_difference_as_percent_of_the_mean_size": 13.1, "mean_absolute_difference_in_changes_between_members_as_percent_of_their_mean_size": null}}}, {"quantity": "the wurtzite phase's thickness coupling kt², in %", "methods_and_checks": ["DFT, for one domain at 0 K, from structures that the learned potential PET-MAD proposed. Each functional has its own relaxations. Against measurements, the coupling of stress-free cells in r²SCAN+rVV10 had errors of −4 to +94% (7 values) in AlN and its alloys."], "members": [{"member": "n = 0 (Al48N48)", "r²SCAN+rVV10": 6.8, "r²SCAN": 6.4, "PBEsol": 7.6, "LDA": 7.9, "HSE06": 7.1}, {"member": "n = 2 (Al46Fe2N48)", "r²SCAN+rVV10": 6.4, "r²SCAN": 6.0, "PBEsol": 7.1, "LDA": 7.4, "HSE06": 6.7}, {"member": "n = 4 (Al44Fe4N48)", "note": "Its own record lists a doubt. In PBEsol and LDA the wurtzite phase's gap is under 0.6 eV, where a functional's error in the gap can weigh heavily on the responses.", "r²SCAN+rVV10": 6.1, "r²SCAN": 5.8, "PBEsol": 6.6, "LDA": 7.0, "HSE06": 6.5}, {"member": "n = 8 (Al40Fe8N48)", "note": "Its own record lists a doubt. In the wurtzite phase the DFT code warned of lower_energy_magnetic_state.", "r²SCAN+rVV10": 5.5, "r²SCAN": 5.2, "HSE06": 5.9}, {"member": "n = 12 (Al36Fe12N48)", "note": "Its own record lists a doubt. In r²SCAN+rVV10 the wurtzite phase's gap is under 0.6 eV, where a functional's error in the gap can weigh heavily on the responses. In the wurtzite phase the DFT code warned of changed_order, lower_energy_magnetic_state and unconfirmed_state.", "r²SCAN+rVV10": 5.3, "r²SCAN": 4.9, "HSE06": 5.7}], "agreement": {"margin": 0.15, "all methods": {"on_each_member's_sign": {"agree": 5, "disagree": 0}, "on_each_pair's_order": {"agree": 10, "disagree": 0}}, "r²SCAN against r²SCAN+rVV10": {"on_each_member's_sign": {"agree": 5, "disagree": 0}, "on_each_pair's_order": {"agree": 10, "disagree": 0}, "mean_difference": -0.36, "mean_absolute_difference_as_percent_of_the_mean_size": 6.0, "mean_absolute_difference_in_changes_between_members_as_percent_of_their_mean_size": 7.7}, "HSE06 against r²SCAN+rVV10": {"on_each_member's_sign": {"agree": 5, "disagree": 0}, "on_each_pair's_order": {"agree": 10, "disagree": 0}, "mean_difference": 0.36, "mean_absolute_difference_as_percent_of_the_mean_size": 6.0, "mean_absolute_difference_in_changes_between_members_as_percent_of_their_mean_size": 7.7}, "PBEsol against r²SCAN+rVV10": {"on_each_member's_sign": {"agree": 3, "disagree": 0}, "on_each_pair's_order": {"agree": 3, "disagree": 0}, "mean_difference": 0.667, "mean_absolute_difference_as_percent_of_the_mean_size": 10.4, "mean_absolute_difference_in_changes_between_members_as_percent_of_their_mean_size": 42.9}, "LDA against r²SCAN+rVV10": {"on_each_member's_sign": {"agree": 3, "disagree": 0}, "on_each_pair's_order": {"agree": 3, "disagree": 0}, "mean_difference": 1.0, "mean_absolute_difference_as_percent_of_the_mean_size": 15.5, "mean_absolute_difference_in_changes_between_members_as_percent_of_their_mean_size": 28.6}}}, {"quantity": "the wurtzite phase's C33, in GPa", "methods_and_checks": ["DFT, for one domain at 0 K, from structures that the learned potential PET-MAD proposed. Each functional has its own relaxations. Against measurements, the stiffness of stress-free cells in r²SCAN+rVV10 had errors of −16 to +14% (19 values) in AlN and its alloys."], "members": [{"member": "n = 0 (Al48N48)", "r²SCAN+rVV10": 384.0, "r²SCAN": 384.0, "PBEsol": 354.0, "LDA": 371.0, "HSE06": 381.0}, {"member": "n = 2 (Al46Fe2N48)", "r²SCAN+rVV10": 378.0, "r²SCAN": 377.0, "PBEsol": 348.0, "LDA": 364.0, "HSE06": 374.0}, {"member": "n = 4 (Al44Fe4N48)", "note": "Its own record lists a doubt. In PBEsol and LDA the wurtzite phase's gap is under 0.6 eV, where a functional's error in the gap can weigh heavily on the responses.", "r²SCAN+rVV10": 370.0, "r²SCAN": 369.0, "PBEsol": 341.0, "LDA": 358.0, "HSE06": 367.0}, {"member": "n = 8 (Al40Fe8N48)", "note": "Its own record lists a doubt. In the wurtzite phase the DFT code warned of lower_energy_magnetic_state.", "r²SCAN+rVV10": 356.0, "r²SCAN": 355.0, "HSE06": 354.0}, {"member": "n = 12 (Al36Fe12N48)", "note": "Its own record lists a doubt. In r²SCAN+rVV10 the wurtzite phase's gap is under 0.6 eV, where a functional's error in the gap can weigh heavily on the responses. In the wurtzite phase the DFT code warned of changed_order, lower_energy_magnetic_state and unconfirmed_state.", "r²SCAN+rVV10": 340.0, "r²SCAN": 339.0, "HSE06": 339.0}], "agreement": {"margin": 1.5, "all methods": {"on_each_member's_sign": {"agree": 5, "disagree": 0}, "on_each_pair's_order": {"agree": 10, "disagree": 0}}, "r²SCAN against r²SCAN+rVV10": {"on_each_member's_sign": {"agree": 5, "disagree": 0}, "on_each_pair's_order": {"agree": 10, "disagree": 0}, "mean_difference": -0.8, "mean_absolute_difference_as_percent_of_the_mean_size": 0.2, "mean_absolute_difference_in_changes_between_members_as_percent_of_their_mean_size": 1.8}, "HSE06 against r²SCAN+rVV10": {"on_each_member's_sign": {"agree": 5, "disagree": 0}, "on_each_pair's_order": {"agree": 10, "disagree": 0}, "mean_difference": -2.6, "mean_absolute_difference_as_percent_of_the_mean_size": 0.7, "mean_absolute_difference_in_changes_between_members_as_percent_of_their_mean_size": 6.4}, "PBEsol against r²SCAN+rVV10": {"on_each_member's_sign": {"agree": 3, "disagree": 0}, "on_each_pair's_order": {"agree": 3, "disagree": 0}, "mean_difference": -29.7, "mean_absolute_difference_as_percent_of_the_mean_size": 7.9, "mean_absolute_difference_in_changes_between_members_as_percent_of_their_mean_size": 7.1}, "LDA against r²SCAN+rVV10": {"on_each_member's_sign": {"agree": 3, "disagree": 0}, "on_each_pair's_order": {"agree": 3, "disagree": 0}, "mean_difference": -13.0, "mean_absolute_difference_as_percent_of_the_mean_size": 3.4, "mean_absolute_difference_in_changes_between_members_as_percent_of_their_mean_size": 14.3}}}]}